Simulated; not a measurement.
{"formula": "K4Br3Cl", "space_group": "Cmmm", "property": "relaxed structure and formation energy", "method": {"name": "r²SCAN+rVV10", "program": "dft"}, "notes": ["A learned potential took the relaxation's first steps, and DFT finished it. No distortion of lower symmetry was looked for, except any that an order of spins or orbitals brings, so the crystal may be unstable against one.", "The hull is built from a list of measured and predicted phases of these elements, in the same method. Most of those were relaxed by a learned potential and then loosely by DFT, which in a few left the potential's cell as it was.", "A label such as K1 counts that element's sites, in the structure's order.", "The formation energy is relative to bcc K, solid Br₂ and Cl₂ molecules.", "Our list of phases has no other structure of this formula, so none was compared.", "The gap of a halide in r²SCAN+rVV10 is typically 25 to 35% too narrow, by our tests."], "values": {"formation_energy_eV_per_atom": -2.053, "energy_above_hull_meV_per_atom": 4, "cohesive_energy_eV_per_atom": 3.23, "band_gap_eV": 5.11, "gap_is_direct": true, "least_direct_gap_eV": 5.11, "density_g_per_cm3": 2.65, "volume_Å3_per_atom": 33.8, "magnetic_order": "none", "dimensions_of_bonding": 3, "is_polar": false, "nearest_neighbours_Å": {"K–Cl": 3.18, "K–Br": 3.23}, "neighbours": {"K1": "2 Cl at 3.18 Å and 4 Br (2 at 3.23 and 2 at 3.29 Å) [KCl₂Br₄ octahedron]", "K2": "1 Cl at 3.18 Å and 5 Br (4 at 3.23 and 1 at 3.29 Å) [KClBr₅ octahedron]", "Br1": "6 K at 3.29 Å", "Br2": "6 K at 3.23 Å", "Cl": "6 K at 3.18 Å"}, "lowest_mixture_of_other_formulas": [{"formula": "KBr", "space_group": "Fm-3m", "share_of_atoms": 0.75, "formation_energy_eV_per_atom": -1.979, "structure_is_from": "the Materials Project"}, {"formula": "KCl", "space_group": "Fm-3m", "share_of_atoms": 0.25, "formation_energy_eV_per_atom": -2.288, "structure_is_from": "the Materials Project"}], "energy_above_that_mixture_meV_per_atom": 4}, "structure": {"cell": {"a": 9.148, "b": 12.932, "c": 4.571}, "sites": [["K", "4g", 0.2418, 0, 0], ["K", "4j", 0, 0.2458, 0.5], ["Br", "2c", 0.5, 0, 0.5], ["Br", "4e", 0.25, 0.25, 0], ["Cl", "2d", 0, 0, 0.5]], "relaxed_in": "r²SCAN+rVV10", "before_relaxation": {"source": "a calculated one from the Alexandria database", "space_group": "Cmmm", "cell": {"a": 9.395, "b": 13.24, "c": 4.659}, "sites": [["K", "4g", 0.2409, 0, 0], ["K", "4j", 0, 0.2454, 0.5], ["Br", "2c", 0.5, 0, 0.5], ["Br", "4e", 0.25, 0.25, 0], ["Cl", "2d", 0, 0, 0.5]]}}, "notes_on_the_results": {"notes": ["The relaxed crystal is itself among the listed phases, one from Alexandria.", "No moments survive from a start with parallel spins.", "The band gap is direct, at Γ."], "on_the_method": {"known_error": "On compounds with a large volume per atom in our tests, it missed measured formation enthalpies by 0.06 eV per atom and volumes by 1.7% on average. Its competing phases and elements may have used any of our builds. Put on one zero, their energies agreed within 0.13 meV per atom in nine of ten, but about one magnetic run in fifty ended in another state."}}, "run_times": {"relaxation_and_ground_state": ["The learned potential PET-MAD, first guess at the structure, which DFT may not use (8 atoms): 10 s on 4 vCPUs (Intel Xeon).", "r²SCAN+rVV10 single point, 2 runs (8 atoms): 7 s (32 k-points, spin-polarised) and 11 s (128 k-points) on 4 vCPUs (AMD EPYC).", "r²SCAN+rVV10 relaxation (8 atoms, 32 k-points, 5 steps): 10 s on 4 vCPUs (AMD EPYC).", "r²SCAN+rVV10 single point with band energies, 2 runs (8 atoms, 32 k-points): 5 s (bands at 4 k-points) and 14 s (bands at 63 k-points) on 4 vCPUs (AMD EPYC).", "Together these used 3.8 vCPU-minutes."]}}